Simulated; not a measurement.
{"formula": "BaMnS3", "space_group": "P6_3/mmc", "property": "relaxed structure and formation energy", "method": {"name": "r²SCAN", "program": "dft", "known_error": "On compounds other than oxides and halides in our tests, it missed measured formation enthalpies by 0.06 eV per atom and volumes by 1.6% on average. Its competing phases and elements may have used one too. Put on one zero, their energies agreed within 0.13 meV per atom in nine of ten, but about one magnetic run in fifty ended in another state."}, "notes": ["A learned potential took the relaxation's first steps, and DFT finished it. No distortion of lower symmetry was looked for, except any that an order of spins or orbitals brings, so the crystal may be unstable against one.", "The hull is built from a list of measured and predicted phases of these elements, in the same method. Most of those were relaxed by a learned potential and then loosely by DFT, which in a few left the potential's cell as it was.", "In our tests the cohesive energies of 22 transition metals missed by 0.4 eV per atom on average, and a compound carries its elements' errors in proportion.", "The formation energy is relative to bcc Ba, antiferromagnetic δ-Mn (lower in r²SCAN than its usual form) and orthorhombic S₈.", "Its gap is called direct or indirect in the zone of the magnetic cell, which is twice as large as the crystal's primitive cell and folds its bands.", "r²SCAN can choose the wrong magnetic order, or give one to a crystal that really has none."], "caution": "Some of these results are doubtful; see the notes after them.", "values": {"formation_energy_eV_per_atom": -1.481, "energy_above_hull_meV_per_atom": 5, "cohesive_energy_eV_per_atom": 4.31, "band_gap_eV": 0.22, "gap_is_direct": true, "least_direct_gap_eV": 0.22, "density_g_per_cm3": 4.29, "volume_Å3_per_atom": 22.34, "magnetic_order": "antiferromagnetic", "kind_of_order_is_decided_in_this_method": true, "net_moment_μB_per_formula_unit": 0.0, "dimensions_of_bonding": 3, "is_polar": false, "nearest_neighbours_Å": {"Mn–S": 2.34, "Ba–S": 3.35}, "neighbours": {"Ba": "12 S (6 at 3.35 and 6 at 3.51 Å) [BaS₁₂ anticuboctahedron]", "Mn": "6 S at 2.34 Å and 2 Mn at 2.87 Å [MnS₆ octahedron, angles 86 to 94°]", "S": "2 Mn at 2.34 Å (76° apart) and 4 Ba (2 at 3.35 and 2 at 3.51 Å)"}, "lowest_mixture_of_other_formulas": [{"formula": "BaMnS2", "space_group": "Pnma", "share_of_atoms": 0.533, "formation_energy_eV_per_atom": -1.811, "structure_is_from": "the Materials Project"}, {"formula": "BaS3", "space_group": "P-42_1m", "share_of_atoms": 0.267, "formation_energy_eV_per_atom": -1.282, "structure_is_from": "the Materials Project"}, {"formula": "MnS2", "space_group": "P-3m1", "share_of_atoms": 0.2, "formation_energy_eV_per_atom": -0.782, "structure_is_by_analogy": true}], "energy_above_that_mixture_meV_per_atom": -17}, "structure": {"cell": {"a": 6.7, "c": 5.747}, "sites": [["Ba", "2c", "1/3", "2/3", 0.25], ["Mn", "2a", 0, 0, 0], ["S", "6h", 0.8404, 0.6808, 0.25]], "relaxed_in": "r²SCAN", "before_relaxation": {"source": "a calculated one, made by putting other elements into a structure from the Materials Project or the Crystallography Open Database and relaxing it with the learned potential PET-OMat", "space_group": "P6_3/mmc", "cell": {"a": 6.71, "c": 5.682}, "sites": [["Ba", "2c", "1/3", "2/3", 0.25], ["Mn", "2a", 0, 0, 0], ["S", "6h", 0.8404, 0.6808, 0.25]]}}, "notes_on_the_results": {"notes": ["In a separate calculation of its elastic constants at 0 K, a strain lowered the structure's energy, so it came out mechanically unstable. These values are for it undistorted.", "The crystal lies 5 meV per atom above another structure of this formula, one from OQMD in space group Pnma. That structure has a formation energy of −1.486 eV per atom and 22.6 Å³ per atom, and is listed with 20 atoms in its primitive cell. On its own mesh of k-points, that structure's gap is 0.6 eV in r²SCAN (a full calculation may find another magnetic order, and a gap that differs by about 1 eV).", "The relaxed crystal is itself among the listed phases, one built by analogy.", "Calculated moments can open a gap as narrow as this crystal's in one that is really a metal, as r²SCAN's do in TaSe₂, though a real gap may also be wider."]}, "run_times": {"relaxation_and_ground_state": ["The learned potential PET-OMat, first guess at the structure, which DFT may not use (10 atoms): 8 s on 4 vCPUs (AMD EPYC).", "r²SCAN single point, 6 runs: from 7 s (10 atoms, 162 k-points, light settings) to 25 s (20 atoms, 81 k-points, spin-polarised, light settings) on 4 vCPUs (AMD EPYC), summing to 86 s.", "r²SCAN single point, 6 runs (spin-polarised): from 10 s to 27 s (both of those: 20 atoms, 108 k-points, light settings) on 16 vCPUs, summing to 90 s.", "r²SCAN relaxation, 4 runs (spin-polarised): from 8 s (10 atoms, 252 k-points, 3 steps) to 15 s (20 atoms, 45 k-points, 4 steps) on 16 vCPUs (AMD EPYC), summing to 45 s.", "r²SCAN single point with band energies, 2 runs (20 atoms, 100 k-points, spin-polarised): 22 s (bands at 4 k-points) and 35 s (bands at 86 k-points) on 16 vCPUs.", "Together these used 57 vCPU-minutes."]}}